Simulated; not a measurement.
{"formula": "Cs2SnP2Se6", "space_group": "P2_1/c", "property": "Mössbauer parameters", "of": {"nucleus": "119Sn"}, "method": {"name": "r²SCAN+rVV10", "program": "dft", "known_error": "In our tests its isomer shifts missed 27 measured ones by 0.12 mm/s on average, and its splittings were typically a quarter off, and too large for tin(II)."}, "notes": ["The parameters are for atoms at rest. Velocities are for the γ ray of 23.87 keV. The splitting has the sign of eQVzz, for the excited level's tabulated quadrupole moment Q of −132 mb (Stone, IAEA, INDC(NDS)-0833, 2021).", "The isomer shift is against CaSnO₃ or SnO₂, from the density at the nucleus by a straight line that is fitted to the measured shifts of 27 sites. How well it ranks similar crystals hasn't been tested.", "Spin–orbit coupling is left out, which can move the gradients at and beside Sn. In our tests it moved some heavy elements' by next to nothing, and Bi's in Bi₂Se₃ by over half.", "The remaining notes are on the crystal's structure and ground state.", "The gap in r²SCAN+rVV10 is typically 20 to 30% too narrow, by our tests."], "structure": {"cell": {"a": 10.08, "b": 12.77, "c": 11.274, "beta": 94.26}, "sites": [["Cs", "4e", 0.1093, 0.1628, 0.1012], ["Cs", "4e", 0.3426, 0.6549, 0.8418], ["Sn", "4e", 0.2871, 0.0254, 0.7242], ["P", "4e", 0.0165, 0.0408, 0.4125], ["P", "4e", 0.4684, 0.5797, 0.4648], ["Se", "4e", -0.0038, 0.582, 0.7743], ["Se", "4e", 0.1532, 0.65, 0.1138], ["Se", "4e", 0.2073, 0.1163, 0.4279], ["Se", "4e", 0.2484, 0.564, 0.4421], ["Se", "4e", 0.4621, 0.1976, 0.91], ["Se", "4e", 0.4559, 0.0946, 0.2106]], "relaxed_in": "r²SCAN+rVV10", "starting_structure": "a measured one from the Crystallography Open Database"}, "values": {"sites": {"Sn": {"isomer_shift_mm_per_s": 3.54, "quadrupole_splitting_mm_per_s": 0.78, "Vzz_1e21_V_per_m2": -9.4, "asymmetry": 0.1, "Vzz_axis": "at 29° to its shortest bond (to Se)"}}}, "ground_state": {"method": "r²SCAN+rVV10", "program": "dft", "energy_above_hull_meV_per_atom": 0, "magnetic_order": "none"}, "notes_on_the_results": {"notes": ["By Löwdin's projections, Sn's valence shell holds 1.85 s and 1.73 p electrons, of which the p orbital along the axis of Vzz holds 0.64 electrons, and the two across it 0.55 each on average. These counts move charge from anions to cations, so they compare only between sites with like neighbours, and to about 0.03 electron. In our tests an imbalance of under 0.2 electron followed the gradient poorly. In a few test crystals an s electron was worth about +3.6 mm/s of shift, and a p electron −0.4."]}, "run_times": {"this_property": ["r²SCAN+rVV10 single point with electric field gradients (44 atoms, 36 k-points): 1.9 min on 16 vCPUs (Intel Xeon).", "r²SCAN+rVV10 single point (44 atoms, 36 k-points): 2.9 min on 16 vCPUs (Intel Xeon).", "Together these used 77 vCPU-minutes."]}}